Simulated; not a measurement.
{"formula": "Au2InBi", "space_group": "R-3m", "property": "relaxed structure and formation energy", "method": {"name": "r²SCAN", "program": "dft", "known_error": "On compounds other than oxides and halides in our tests, it missed measured formation enthalpies by 0.06 eV per atom and volumes by 1.6% on average. Its competing phases and elements may have used any of our builds. Put on one zero, their energies agreed within 0.13 meV per atom in nine of ten, but about one magnetic run in fifty ended in another state."}, "notes": ["A learned potential took the relaxation's first steps, and DFT finished it. No distortion of lower symmetry was looked for, except any that an order of spins or orbitals brings, so the crystal may be unstable against one.", "The values with spin–orbit coupling rest on a further run, with no atom moved. All the others leave it out. In our tests on four compounds of Pb, formation energies lay 0.12 eV per atom below measured enthalpies on average without the coupling, and 0.03 below with it.", "The hull is built from a list of measured and predicted phases of these elements, in the same method. Most of those were relaxed by a learned potential and then loosely by DFT, which in a few left the potential's cell as it was.", "In our tests the cohesive energies of 22 transition metals missed by 0.4 eV per atom on average, and a compound carries its elements' errors in proportion.", "Without spin–orbit coupling, which lowers free atoms of Tl, Pb, Bi and Po, the cohesive energy is too high.", "The states at the Fermi level are averaged over about 0.1 eV.", "The formation energy is relative to fcc Au, tetragonal In and rhombohedral Bi."], "values": {"formation_energy_eV_per_atom": -0.084, "energy_above_hull_meV_per_atom": 70, "cohesive_energy_eV_per_atom": 2.97, "band_gap_eV": 0.0, "states_at_fermi_level_per_eV_per_atom": 0.43, "unenhanced_sommerfeld_coefficient_mJ_per_K2_per_mol_of_atoms": 1.02, "density_g_per_cm3": 12.42, "volume_Å3_per_atom": 23.99, "magnetic_order": "none", "formation_energy_with_spin_orbit_eV_per_atom": -0.061, "band_gap_with_spin_orbit_eV": 0.0, "states_at_fermi_level_with_spin_orbit_per_eV_per_atom": 0.44, "dimensions_of_bonding": 3, "is_polar": false, "nearest_neighbours_Å": {"Au–In": 2.82, "Au–Bi": 2.96}, "neighbours": {"Au": "3 In at 2.82 Å and 3 Bi at 2.96 Å", "In": "6 Au at 2.82 Å [octahedron, angles 84 to 96°]", "Bi": "6 Au at 2.96 Å [octahedron]"}, "shortest_distances_of_other_pairs_Å": {"Au–Au": 3.77, "In–Bi": 3.97}, "lowest_mixture_of_other_formulas": [{"formula": "Au3InBi2", "space_group": "Cmcm", "share_of_atoms": 0.75, "formation_energy_eV_per_atom": -0.107, "structure_is_from": "Alexandria"}, {"formula": "AuIn", "space_group": "Cmcm", "share_of_atoms": 0.25, "formation_energy_eV_per_atom": -0.28, "structure_is_from": "our own calculations"}], "energy_above_that_mixture_meV_per_atom": 66}, "structure": {"cell": {"a": 4.203, "c": 18.818}, "sites": [["Au", "6c", 0, 0, 0.2566], ["In", "3a", 0, 0, 0], ["Bi", "3b", 0, 0, 0.5]], "relaxed_in": "r²SCAN", "before_relaxation": {"source": "a calculated one from the Alexandria database", "space_group": "R-3m", "cell": {"a": 4.023, "c": 21.238}, "sites": [["Au", "6c", 0, 0, 0.2546], ["In", "3a", 0, 0, 0], ["Bi", "3b", 0, 0, 0.5]]}}, "notes_on_the_results": {"notes": ["The crystal lies 70 meV per atom above another structure of this formula, one built by analogy with a form of Au₂SnBi, in space group Pmmn. That structure has a formation energy of −0.155 eV per atom and 24.0 Å³ per atom, and is listed with 8 atoms in its primitive cell. On its own mesh of k-points, that structure's gap is zero in r²SCAN.", "No lower state came from starting with parallel or opposed spins."]}, "run_times": {"relaxation_and_ground_state": ["The learned potential PET-MAD, first guess at the structure, which DFT may not use (4 atoms): 10 s on 4 vCPUs (AMD EPYC).", "r²SCAN single point, 6 runs: from 7 s (4 atoms, 392 k-points, light settings) to 19 s (8 atoms, 196 k-points, spin-polarised, light settings) on 4 vCPUs (Intel Xeon), summing to 73 s.", "r²SCAN single point, 2 runs (8 atoms, 196 k-points, spin-polarised, light settings): 9 s each on 16 vCPUs (Intel Xeon).", "r²SCAN relaxation (4 atoms, 400 k-points, 9 steps): 28 s on 4 vCPUs (Intel Xeon).", "r²SCAN relaxation (4 atoms, 2,048 k-points, 10 steps): 23 s on 16 vCPUs (Intel Xeon).", "r²SCAN single point with band energies (4 atoms, 500 k-points, bands at 264 k-points): 18 s on 4 vCPUs (Intel Xeon).", "r²SCAN single point with density of states (4 atoms, 1,568 k-points): 27 s on 4 vCPUs (Intel Xeon).", "r²SCAN+SOC single point with density of states (4 atoms, 1,568 k-points): 28 s on 16 vCPUs (Intel Xeon).", "Together these used 29 vCPU-minutes."]}}